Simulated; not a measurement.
{"formula": "C4H8Cl2CoO2", "space_group": "C2/c", "property": "effective masses", "method": {"name": "r²SCAN+rVV10 without spin–orbit coupling or phonons, as the bare bands' conductivity masses, averaged over each edge's carriers at 300 K", "program": "The DFT code and BoltzTraP2 26.3.1", "known_error": "We have no test on magnets or on bands as narrow as its electrons' and holes', whose masses depend strongly on the functional, and whose real carriers often hop as small polarons."}, "notes": ["A carrier's mass is the harmonic mean over directions.", "The distance to the next band is the least at one k-point, among the states within 0.1 eV of the edge.", "A density-of-states mass is that of one band with both spins which would hold as many carriers.", "The moments are held in their order, which a real crystal may have lost at 300 K. Another order, even of nearly the same energy, can halve or double a heavy mass.", "Values are capped at 50 mₑ. A heavier mass is only rough, and the interpolation's noise can make it far too light.", "Coordinates of k are in the reciprocal axes of the conventional cell.", "The remaining notes are on the crystal's structure and ground state.", "Without a U, the gap in r²SCAN+rVV10 of a compound with moments on an open d shell can be several times too narrow.", "r²SCAN+rVV10 can choose the wrong magnetic order, or give one to a crystal that really has none."], "caution": "Some of these results are doubtful; see the notes after them.", "structure": {"cell": {"a": 8.14, "b": 13.801, "c": 6.37, "beta": 103.77}, "sites": [["Co", "4e", 0, 0.0543, 0.25], ["H", "8f", 0.0495, 0.2467, 0.0378], ["H", "8f", 0.1128, 0.2165, 0.695], ["H", "8f", 0.1267, 0.3922, 0.6164], ["H", "8f", 0.1461, 0.3663, 0.3495], ["C", "8f", 0.0866, 0.2425, 0.5282], ["C", "8f", 0.1697, 0.3389, 0.5154], ["O", "8f", 0.1504, 0.1712, 0.4025], ["Cl", "8f", 0.1772, 0.0589, 0.9861]], "relaxed_in": "r²SCAN+rVV10", "starting_structure": "a measured one from the Crystallography Open Database"}, "values": {"electron_mass_mₑ": 20, "electron_masses_by_direction_mₑ": {"along c": 7.1, "normal to the bc plane": "over 50", "along b": "over 50"}, "electron_density_of_states_mass_mₑ": 9.0, "effective_density_of_conduction_states_at_300_K_per_cm3": 6.7e+20, "conduction_bottom_at": "Γ", "distance_to_the_next_conduction_band_of_its_spin_eV": 0.04, "distance_to_the_conduction_bottom_of_the_other_spin_eV": 2.99, "hole_mass_mₑ": 44, "hole_masses_by_direction_mₑ": {"at 3° from c": 19, "along b": "over 50", "at 3° from the normal to the bc plane": "over 50"}, "hole_density_of_states_mass_mₑ": 17, "effective_density_of_valence_states_at_300_K_per_cm3": 1.8e+21, "valence_top_at": "zone-boundary point k = (0.5, 0.5, −0.5)", "distance_to_the_next_valence_band_of_its_spin_eV": 0.0, "distance_to_the_valence_top_of_the_other_spin_eV": 0.52}, "ground_state": {"method": "r²SCAN+rVV10", "program": "dft", "energy_above_hull_meV_per_atom": 171, "magnetic_order": "ferromagnetic", "kind_of_order_is_decided_in_this_method": false}, "notes_on_the_results": {"notes": ["Electrons, whose edge lies at Γ: 7.11 mₑ along c, 210 normal to the bc plane and 280 along b, with a harmonic mean of 20.1. Their density-of-states mass, that of one band with both spins which would hold as many carriers as all their valleys do, is 8.96 mₑ. At the edge's own wavevector, the next band of its spin lies 0.20 eV higher. Among the states within 0.1 eV of the edge, that vertical distance falls to about 0.04 eV. The other spin's edge lies about 2.99 eV higher.", "Holes, whose edge lies at the zone-boundary point k = (0.5, 0.5, −0.5): 19.0 mₑ at 3° from c, 120 along b and 130 at 3° from the normal to the bc plane, with a harmonic mean of 43.7. Their density-of-states mass, that of one band with both spins which would hold as many carriers as all their valleys do, is 17.1 mₑ. At the edge's own wavevector, the next band of its spin lies 0.04 eV lower. Among the states within 0.1 eV of the edge, that vertical distance falls to zero. The other spin's edge lies about 0.52 eV lower.", "HSE06 puts the valence top at zone-boundary point k = (0, 1, 0), so the holes' masses may differ from these.", "The gap of these bands, 1.63 eV, is well under HSE06's, 4.50, but HSE06 can overstate the gaps of such compounds, so either may be the nearer.", "The remaining notes are on the crystal's structure and ground state.", "The magnetic order is undecided, since the lowest states are too close to rank with confidence."]}, "run_times": {"this_property": ["r²SCAN+rVV10 single point with band energies, 5 runs (34 atoms, 160 k-points, spin-polarised): from 36 s (bands at 48 k-points) to 86 s (bands at 320 k-points) on 16 vCPUs (AMD EPYC), summing to 4.9 min.", "BoltzTraP2, band interpolation and Boltzmann transport (34 atoms, 6 bands, 216 irreducible k-points): 2 s on 4 vCPUs (AMD EPYC).", "Together these used 78 vCPU-minutes."]}}